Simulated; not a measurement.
{"what": "The passage of one Re atom through monolayer h-BN with a single B vacancy.", "series": ["Metals through monolayer h-BN with a single B vacancy (the metal changes)", "Re through openings in monolayer h-BN (the opening changes)"], "method": "Plane-wave PAW DFT in our DFT code, with a smooth cutoff about 510 eV, Gaussian smearing of 0.01 eV, a dipole correction and a search for lower electronic states at each minimum and top. Structures, and every value that names no other method, are from r²SCAN+rVV10 on Γ alone, at its own lattice constant. The values of HSE06+rVV10, rev-vdW-DF2, RPBE are single points at those structures, and not their own minima or saddles. HSE06's rVV10 has our DFT code's own fitted damping. RPBE has no dispersion. The periodic cell is neutral, with one guest, and the sheet free-standing, with no substrate, metal film or field. Energies are static, with no zero-point or thermal terms, and with collinear spin and no spin–orbit coupling.", "search": "The learned potential PET-MAD-S 1.6 proposed the structures: it dropped the atom on up to ten spots of each face (or of one, where they're alike) and put it at 16 random places in the sheet, all within 2.3 Å of the defect's middle, and relaxed 9 ways through, of which 2 had their minima relaxed in DFT. The minima and tops given here were then relaxed in r²SCAN+rVV10, with every atom free and the cell fixed, the tops by a climbing elastic band. The atom was also dropped into the widest channel in r²SCAN+rVV10 itself. The path is the lowest over all those hops, which may be joined through copies by symmetry. Hops that looked far lower than the highest weren't climbed. No path was tried on which the atom stays behind in place of one of the sheet's, so a lower route may exist.", "lab_check": "The barriers are unchecked, as we found no measured one for a metal's passage through a known opening. Against related measurements, mostly on supported sheets or bulk crystals, r²SCAN+rVV10 missed two of our marks. Taking a top under the free atom's energy plus 0.3 eV as passable, it gave 4 of 5 reported outcomes (3 of them inferred with DFT's help), but not the only one that was blocked, Au at bilayer silica. For K on graphene it gave a binding 46% (0.46 eV) stronger, and a height just over 7% lower, than those on graphite, against marks of 25% and 7%. It met our marks on 6 bond lengths in graphene's holes (1.2% off on average; 4 are EXAFS fits of N-doped carbon powders) and on adatoms' sites and magnetism (5 of 6 right, but not Co's site).", "known_errors": "The search can miss a lower path or minimum. A second one, with other random starts and twice the effort, moved 5 of 58 random cases' barriers by over 0.1 eV: one down by 0.4 eV (53%), and four up by 8 to 14%. Another learned potential led DFT to a barrier over 0.1 eV lower in 2 of 27 (by 4 to 5%), and to such a deeper minimum in 1 of 28 (by 7% of its binding). Cells about twice as large moved 10 barriers by 0.05 eV on average (1.5% of their mean, but 45% of the smallest), and their binding energies by up to 7%, though the cases that depend most on the k-mesh weren't among them. In 4 cases VASP, on the same structures, differed by up to 0.02 eV in the barrier (at most 8%) and up to 0.13 eV in the binding energy (29% of that one).", "definitions": "A minimum counts if the guest has pulled none of the sheet's atoms from its place and lies within 3.1 Å of the defect's axis, or else only where no other was found. A landing is the lowest such one that an atom dropped from that side relaxed into, which can lie within the sheet, or at which the proposed paths stopped at over 0.5 Å from the middle on that side, if the way from there has the same top. A barrier is the path's top over that landing, so it leaves out the energy to get away again afterwards. The binding energy is the free atom's and the empty sheet's, less that of the deepest minimum that counts, which needn't lie on the path. A height is over the sheet's middle plane, as that lies about the atom. The solid metal is hcp Re.", "empty_sheet": {"cell": "N36B35", "unstrained_lattice_constant_A": 2.499, "faces_are_alike": true, "widest_straight_channel_radius_to_the_nuclei_A": 1.56, "buckling_A": 0.51, "cell_moment_muB": {"r²SCAN+rVV10": 1.0, "HSE06+rVV10": 1.0, "rev-vdW-DF2": 1.0, "RPBE": 1.0}, "highest_filled_and_lowest_empty_level_from_the_upper_vacuum_eV": {"r²SCAN+rVV10": [-6.07, -4.8], "HSE06+rVV10": [-6.62, -4.47]}, "about": "This is the lowest form that was found from starts near the plain cut. One whose atoms have hopped to other sites could be lower.", "largest_move_as_the_opening_relaxed_A": 0.3}, "free_atom_moment_muB": {"r²SCAN+rVV10": 5.0, "HSE06+rVV10": 5.0, "rev-vdW-DF2": 5.0, "RPBE": 5.0}, "outcome": "In r²SCAN+rVV10 the opening holds the atom 8.8 eV more tightly than the perfect sheet does, so getting away costs more than passing.", "energies": {"barrier_from_above_eV": {"r²SCAN+rVV10": 1.12, "HSE06+rVV10": 1.15, "rev-vdW-DF2": 1.11, "RPBE": 1.31}, "binding_energy_eV": {"r²SCAN+rVV10": 9.07, "HSE06+rVV10": 9.1, "rev-vdW-DF2": 9.2, "RPBE": 8.3}, "top_over_the_free_atom_eV": {"r²SCAN+rVV10": -7.95, "HSE06+rVV10": -7.95, "rev-vdW-DF2": -8.09, "RPBE": -7.0}, "deepest_minimum_over_the_solid_metal_eV": {"r²SCAN+rVV10": -1.12}, "top_over_the_solid_metal_eV": {"r²SCAN+rVV10": 0.01}, "deepest_minimum_over_an_adatom_on_the_perfect_sheet_eV": {"r²SCAN+rVV10": -8.85, "HSE06+rVV10": -8.88, "rev-vdW-DF2": -9.01, "RPBE": -8.47}, "top_over_an_adatom_on_the_perfect_sheet_eV": {"r²SCAN+rVV10": -7.73, "HSE06+rVV10": -7.74, "rev-vdW-DF2": -7.9, "RPBE": -7.16}}, "agreement": {"barrier_from_above": "The 4 functionals span 0.20 eV (18% of r²SCAN+rVV10's value), and agree on the sign.", "binding_energy": "The 4 functionals span 0.90 eV (10% of r²SCAN+rVV10's value), and agree on the sign.", "top_over_the_free_atom": "The 4 functionals span 1.09 eV (14% of r²SCAN+rVV10's value), and agree on the sign."}, "rates": {"about": "log₁₀ of the passages a second of an atom at the upper landing, by Arrhenius's law with an assumed, and not calculated, attempt frequency of 10¹³ per second. It leaves out getting away on the far side, and the atom's leaving by easier ways.", "at_100_C": {"r²SCAN+rVV10": -2.1, "HSE06+rVV10": -2.5, "rev-vdW-DF2": -2.0, "RPBE": -4.7, "spread_in_decades": 2.7}, "at_400_C": {"r²SCAN+rVV10": 4.6, "HSE06+rVV10": 4.4, "rev-vdW-DF2": 4.7, "RPBE": 3.2, "spread_in_decades": 1.5}}, "landing_from_above": {"height_A": 1.17, "nearest_neighbours_A": {"N": [1.89, 1.89, 1.89]}, "guest_hirshfeld_moment_muB": 1.53, "guest_bader_charge_e": 1.29, "largest_move_of_a_sheet_atom_A": 1.1, "cell_moment_muB": {"r²SCAN+rVV10": 2.0, "HSE06+rVV10": 2.0, "rev-vdW-DF2": 2.0, "RPBE": 2.0}, "highest_filled_and_lowest_empty_level_from_the_upper_vacuum_eV": {"r²SCAN+rVV10": [-3.7, -2.67], "HSE06+rVV10": [-4.18, -2.23]}}, "top_of_the_path": {"height_A": 0.04, "nearest_neighbours_A": {"N": [1.84, 1.84, 1.87]}, "guest_hirshfeld_moment_muB": 1.43, "guest_bader_charge_e": 1.3, "largest_move_of_a_sheet_atom_A": 0.89, "cell_moment_muB": {"r²SCAN+rVV10": 2.0, "HSE06+rVV10": 2.0, "rev-vdW-DF2": 2.0, "RPBE": 2.0}, "highest_filled_and_lowest_empty_level_from_the_upper_vacuum_eV": {"r²SCAN+rVV10": [-3.89, -2.26], "HSE06+rVV10": [-4.49, -1.92]}, "energy_of_bending_the_sheet_alone_eV": 1.08}, "path": {"about": "From above to below, in r²SCAN+rVV10. Energies count from the landing from above, and the images' include the smearing's entropy.", "steps": [{"minimum_eV": 0.0, "height_A": 1.17, "nearest_neighbours_A": {"N": [1.89, 1.89, 1.89]}}, {"hop": "climbed", "top_eV": 1.12, "images_height_A": [1.17, 1.13, 0.96, 0.04, -0.92, -1.14, -1.17], "images_eV": [0.0, 0.21, 0.58, 1.12, 0.38, 0.11, 0.0], "images_cell_moment_muB": [2.0, 2.0, 2.0, 2.0, 2.0, 2.0, 2.0]}, {"minimum_eV": 0.0, "height_A": -1.17, "nearest_neighbours_A": {"N": [1.89, 1.89, 1.89]}}], "crosses_this_far_from_the_axis_A": 0.1}, "structures": {"about": "Cartesian positions in Å, from r²SCAN+rVV10, of the guest and of 24 of the sheet's atoms about its way.", "cell": [[14.996, 0.0, 0.0], [-7.498, 12.987, 0.0], [0.0, 0.0, 14.0]], "empty": ["N 1.34 -0.78 0.00", "B -1.26 2.16 0.10", "N 0.02 1.59 0.26", "N -1.25 3.62 0.09", "B 1.22 -2.18 0.00", "N 2.50 -2.89 0.01", "B 2.50 0.03 0.00", "N 3.75 -0.72 -0.01", "B 1.28 2.18 0.10", "N 2.52 1.46 0.01", "B 0.00 4.34 0.08", "N 1.26 3.63 0.08", "B 3.74 -2.16 0.00", "B 3.76 2.18 0.00", "N -3.76 -0.73 -0.09", "B -3.75 -2.17 -0.08", "N -2.51 -2.91 -0.08", "B -2.50 0.01 -0.10", "N -1.37 -0.81 -0.26", "B -3.75 2.16 0.00", "N -2.50 1.44 0.00", "B 0.00 -4.35 0.00", "B -1.25 -2.20 -0.10", "N -0.01 -2.91 -0.02"], "landing_from_above": ["Re 0.00 0.00 1.65", "N 1.47 -0.85 0.83", "B -1.27 2.24 0.43", "N 0.00 1.70 0.83", "N -1.26 3.64 0.07", "B 1.31 -2.22 0.43", "N 2.52 -2.91 0.07", "B 2.58 -0.02 0.42", "N 3.78 -0.73 0.07", "B 1.27 2.24 0.42", "N 2.50 1.45 0.36", "B 0.00 4.34 -0.02", "N 1.26 3.64 0.07", "B 3.76 -2.17 -0.02", "B 3.75 2.16 0.10", "N -3.78 -0.73 0.07", "B -3.76 -2.17 -0.02", "N -2.52 -2.91 0.07", "B -2.58 -0.02 0.43", "N -1.47 -0.85 0.84", "B -3.75 2.16 0.10", "N -2.50 1.44 0.37", "B 0.00 -4.32 0.10", "B -1.31 -2.22 0.43", "N 0.00 -2.89 0.37"], "top_of_the_path": ["Re 0.00 -0.07 -0.21", "N 1.56 -0.80 -0.87", "B -1.27 2.22 0.26", "N 0.00 1.62 0.58", "N -1.27 3.65 0.21", "B 1.34 -2.22 -0.60", "N 2.54 -2.92 -0.29", "B 2.62 0.00 -0.32", "N 3.82 -0.73 -0.09", "B 1.27 2.22 0.26", "N 2.49 1.43 0.01", "B 0.00 4.35 0.23", "N 1.27 3.65 0.22", "B 3.78 -2.18 -0.11", "B 3.75 2.16 0.09", "N -3.82 -0.73 -0.10", "B -3.78 -2.18 -0.12", "N -2.54 -2.92 -0.30", "B -2.62 0.00 -0.33", "N -1.56 -0.80 -0.87", "B -3.75 2.16 0.09", "N -2.49 1.43 0.01", "B 0.00 -4.32 -0.37", "B -1.34 -2.22 -0.61", "N 0.00 -2.88 -0.65"]}, "run_times": ["relaxation with r²SCAN+rVV10 in our DFT code (2 atoms): 4 s on 8 vCPUs (AMD EPYC).", "starting structures, relaxed by the learned potential PET-MAD-S 1.6 (71 atoms): 75 s on 4 vCPUs (AMD EPYC).", "r²SCAN+rVV10 relaxations in our DFT code, with searches for lower electronic states, 22 runs (71 to 72 atoms): 71 to 600 s each on 16 vCPUs (AMD EPYC).", "a search for resting places and paths, by the learned potential PET-MAD-S 1.6 (72 atoms): 679 s on 8 vCPUs (Intel Xeon).", "r²SCAN+rVV10 climbing elastic band in our DFT code, with a search for lower electronic states at its top, 2 runs (72 atoms): 677 to 703 s each on 16 vCPUs (AMD EPYC, Intel Xeon).", "single points in our DFT code, with searches for lower electronic states, by r²SCAN+rVV10, rev-vdW-DF2, RPBE, 4 runs (1 to 72 atoms): 37 to 249 s each on 16 vCPUs (AMD EPYC, Intel Xeon).", "HSE06+rVV10 single point in our DFT code, started from r²SCAN+rVV10's, with searches for lower electronic states, 4 runs (1 to 72 atoms): 15 to 27 s each on one H200.", "single points in our DFT code, with searches for lower electronic states, by r²SCAN+rVV10 (71 atoms): 58 s on 16 vCPUs (AMD EPYC).", "r²SCAN+rVV10 relaxation of the solid metal in our DFT code (2 atoms): 11 s on 8 vCPUs (AMD EPYC)."]}